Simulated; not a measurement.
{"formula": "Sr2CuF7", "space_group": "C2/c", "property": "relaxed structure and formation energy", "method": {"name": "r²SCAN", "program": "dft", "known_error": "On oxides and halides in our tests, it missed measured formation enthalpies by 0.07 eV per atom and volumes by 1% on average. Its competing phases and elements may have used any of our builds. Put on one zero, their energies agreed within 0.13 meV per atom in nine of ten, but about one magnetic run in fifty ended in another state."}, "notes": ["The hull is built from a list of measured and predicted phases of these elements, in the same method. Most of those were relaxed by a learned potential and then loosely by DFT, which in a few left the potential's cell as it was.", "In our tests the cohesive energies of 22 transition metals missed by 0.4 eV per atom on average, and a compound carries its elements' errors in proportion.", "A label such as F1 counts that element's sites, in the structure's order.", "The formation energy is relative to fcc Sr (ferromagnetic in r²SCAN, unlike the real metal; the moments lower that metal by about 8 meV per Sr atom), fcc Cu and F₂ molecules.", "Our list of phases has no other structure of this formula, so none was compared.", "In our tests on oxides and fluorides of Cu or Ag that is beyond divalent, the gap in r²SCAN was typically 45 to 65% narrower than HSE06's, which may itself be too wide."], "caution": "Some of these results are doubtful; see the notes after them.", "values": {"formation_energy_eV_per_atom": -3.132, "energy_above_hull_meV_per_atom": 77, "cohesive_energy_eV_per_atom": 4.5, "band_gap_eV": 0.94, "gap_is_direct": false, "least_direct_gap_eV": 0.96, "density_g_per_cm3": 4.08, "volume_Å3_per_atom": 15.12, "magnetic_order": "none", "dimensions_of_bonding": 3, "is_polar": false, "nearest_neighbours_Å": {"Cu–F": 1.76, "Sr–F": 2.37}, "neighbours": {"Sr": "8 F at 2.37 to 2.81 Å", "Cu": "5 F (2 at 1.76, 2 at 1.78 and 1 at 2.19 Å) [CuF₅ square pyramid]", "F1": "1 Cu at 2.19 Å and 2 Sr at 2.42 Å", "F2": "1 Cu at 1.78 Å and 2 Sr at 2.67 and 2.81 Å", "F3": "1 Cu at 1.76 Å and 2 Sr at 2.56 and 2.62 Å", "F4": "3 Sr (1 at 2.37, 1 at 2.41 and 1 at 2.44 Å)"}, "shortest_distances_of_other_pairs_Å": {"Sr–Cu": 3.46, "Sr–Sr": 3.77}, "lowest_mixture_of_other_formulas": [{"formula": "SrF2", "space_group": "Fm-3m", "share_of_atoms": 0.6, "formation_energy_eV_per_atom": -4.24, "structure_is_from": "the Materials Project"}, {"formula": "CuF3", "space_group": "R-3c", "share_of_atoms": 0.4, "formation_energy_eV_per_atom": -1.662, "structure_is_from": "our own calculations"}], "energy_above_that_mixture_meV_per_atom": 77}, "structure": {"cell": {"a": 12.108, "b": 8.027, "c": 6.413, "beta": 103.98}, "sites": [["Sr", "8f", 0.1633, 0.1568, 0.2419], ["Cu", "4e", 0, 0.7117, 0.25], ["F", "4e", 0, 0.9851, 0.25], ["F", "8f", 0.0259, 0.3001, 0.4893], ["F", "8f", 0.1463, 0.2928, 0.8744], ["F", "8f", 0.2399, 0.0878, 0.6085]], "relaxed_in": "r²SCAN", "before_relaxation": {"source": "a calculated one from the Alexandria database", "space_group": "C2/c", "cell": {"a": 12.446, "b": 8.219, "c": 6.823, "beta": 119.28}, "sites": [["Sr", "8f", 0.1673, 0.1236, 0.2183], ["Cu", "4e", 0, 0.6581, 0.25], ["F", "4e", 0, 0.9611, 0.25], ["F", "8f", 0.0104, 0.3312, 0.4967], ["F", "8f", 0.1628, 0.3454, 0.9179], ["F", "8f", 0.224, 0.1238, 0.6078]]}}, "notes_on_the_results": {"notes": ["DFT reaches this structure both by itself and after a learned potential has taken the relaxation's first steps. No distortion of lower symmetry was looked for, except any that an order of spins or orbitals brings, so the crystal may be unstable against one.", "The crystal's relaxation moved far from the starting structure.", "Through its 8 F, Sr shares a face with 1 Sr, edges with 2 Sr and 1 Cu, and corners with 4 Sr and 3 Cu. Through its 5 F, Cu shares edges with 2 Sr, and corners with 6 Sr.", "No lower state came from starting with parallel or opposed spins.", "The band gap is indirect, from a point near k = (0.08, 0, 0.38) to Γ. The least direct gap lies at Γ. Here k is in the reciprocal axes of the conventional cell."]}, "run_times": {"relaxation_and_ground_state": ["The learned potential PET-MAD, first guess at the structure, which DFT may not use (20 atoms): 18 s on 4 vCPUs (AMD EPYC).", "r²SCAN single point, 3 runs (20 atoms): from 20 s (64 k-points, light settings) to 60 s (30 k-points, spin-polarised) on 4 vCPUs (AMD EPYC), summing to 1.7 min.", "r²SCAN single point, 4 runs (20 atoms): from 11 s (126 k-points) to 19 s (64 k-points, spin-polarised, light settings) on 16 vCPUs (AMD EPYC), summing to 58 s.", "r²SCAN relaxation, 4 runs (20 atoms): from 8 s (30 k-points, 3 steps) to 15 s (24 k-points, 8 steps) on 16 vCPUs (AMD EPYC), summing to 45 s.", "r²SCAN single point with band energies, 2 runs (20 atoms, 72 k-points): 10 s (bands at 40 k-points) and 18 s (bands at 150 k-points) on 16 vCPUs (AMD EPYC).", "Together these used 43 vCPU-minutes."]}}